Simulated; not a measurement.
{"material": "amorphous Zr₀.₉Si₀.₁O₁.₇₁N₀.₁₉ on monolayer WS₂", "family": "amorphous insulators on monolayer channels", "design": {"channel": "WS2", "host": "Zr", "guest": "Si", "share": 0.1, "nitrogen": 0.1}, "what": "one periodic stack of amorphous Zr₀.₉Si₀.₁O₁.₇₁N₀.₁₉ and monolayer WS₂, with two interfaces", "formula": "W12Zr35H8N8O70S24Si4", "method": "A stack is periodic, with one perfect trigonal prismatic sheet of 12 formula units between the two faces of a film of the insulator. The film was melted and quenched alone by the learned potential PET-MAD, with every mass set to 25 u, and four hydrogens on each face, which extra anions balance (two H₂O in an oxide). Restraints kept it within 21 Å, the anions apart, and each hydrogen on an anion near its face. That potential, with D3's dispersion, laid the sheet on the film and set the stack's height. Then r²SCAN+rVV10 relaxed its atoms for up to about eight steps at Γ, and r²SCAN at one other k-point lined up the sheet and the film's middle by the potentials at their atoms. The insulator's edges are medians over 6 cells of the glass alone, which PET-MAD quenched and r²SCAN relaxed. They are from PBE0 with 1/ε∞ of exact exchange, in one snapshot of PET-MAD's zero-point and 300 K vibrations. The sheet is cut from the 2H crystal, as r²SCAN+rVV10 relaxes that. Its edges are the free sheet's in HSE06, each moved as spin–orbit coupling moves r²SCAN's. The code is our DFT code, but for the crystal, the spin–orbit shifts and the glass's ε∞, which are VASP's.", "check_against_measurements": {"summary": "This method failed its check, against 20 barriers for holes by photoemission on MoS₂ and WS₂ of one or more layers. A change of insulator was 1.31 eV off (root mean square), where 0.5 was allowed and predicting no change gives 1.28. The values were 1.0 eV off, and the worst, one each of TiO₂ and ZnO, 2.5 eV. Three changes of channel on silica were 0.95 eV off, against 0.57. Six conduction edges by internal photoemission were from 0.4 eV too low to 1.4 eV too high. These figures are from before hydrogen was tethered to the anions in the melt. The channel's gap, which the barrier for electrons subtracts, is unchecked, as are the density, the permittivity and the bonds.", "properties": {}}, "caveats": ["The barriers rest on the dipoles of the film's faces, which the potential and the assumed amount of hydrogen set, and the standard errors leave that out. The potential feels no long-range field, and nothing keeps a film unpolarised. So a stack's barriers are for the film's middle, between faces whose own can differ by 2 eV. An insulator that is grown on a sheet may meet it quite differently, and its screening of the sheet's gap isn't included.", "A stack has a gap if r²SCAN gives it over 0.3 eV at its one k-point. The others are averaged in, and the mean is unsound if they are the majority.", "By our own rule, a cell is partly crystallised if its cations' strongest Bragg peak is over half a perfect crystal's. Glassy ones have 0.15 to 0.4 of it, and some lie between.", "The hybrid's gaps of these glasses can miss those of real films by about 2 eV either way. Silica's is 9.9 eV against a measured 8.9 (Afanas'ev and Stesmans, 2000).", "The quick quench leaves defects in some films, such as molecules of water, or silicon with under four anions."], "against_photoemission": "This very pair wasn't compared. In the check's ZrO₂ on monolayer WS₂, the barrier for holes is 0.57 eV below one group's measured value. Nitrogen moves the valence edge, and this design may miss by another amount.", "this_stack": {"electron_barrier_ev": 1.655, "hole_barrier_ev": 1.405, "r2scan_gap_at_one_k_point_ev": 2.401}, "mean_of_all_stacks": {"electron_barrier_ev": 1.427, "hole_barrier_ev": 1.63, "percent_with_a_gap": 100.0}, "partly_crystallised": false, "strongest_bragg_peak_of_the_cations": 0.212, "closest_pair_across_without_hydrogen": {"atoms": "S–O", "angstrom": 2.86}, "hydrogens_on_no_anion": 0, "oxygens_with_two_or_more_hydrogens": 2, "silicons_with_under_four_anions": 0, "quench_ps": 14.1, "structure_from_learned_potential": {"lattice_angstrom": [[10.97, 0.0, 0.0], [-5.485, 9.5, 0.0], [0.0, 0.0, 23.879]], "sites_fractional": [["W", 0.148, 0.6571, 0.0636], ["S", 0.8146, 0.3223, 0.9975], ["S", 0.8138, 0.3248, 0.1276], ["W", 0.3154, 0.9891, 0.0635], ["S", 0.9821, 0.6573, 0.9975], ["S", 0.98, 0.6562, 0.1281], ["W", 0.1482, 0.1558, 0.0622], ["S", 0.8157, 0.8244, 0.9975], ["S", 0.8142, 0.8225, 0.1286], ["W", 0.3152, 0.4908, 0.0625], ["S", 0.9806, 0.1558, 0.9975], ["S", 0.984, 0.1561, 0.1279], ["W", 0.4806, 0.8225, 0.0634], ["S", 0.1466, 0.4898, 0.9987], ["S", 0.148, 0.4892, 0.1285], ["W", 0.4811, 0.3225, 0.0612], ["S", 0.149, 0.9883, 0.9987], ["S", 0.1483, 0.9902, 0.1283], ["W", 0.6479, 0.6568, 0.0623], ["S", 0.3136, 0.3232, 0.9964], ["S", 0.3151, 0.3234, 0.1262], ["W", 0.8148, 0.9894, 0.0635], ["S", 0.4811, 0.6575, 0.997], ["S", 0.4815, 0.6562, 0.1282], ["W", 0.6475, 0.1562, 0.0631], ["S", 0.3147, 0.8226, 0.998], ["S", 0.3142, 0.8225, 0.1295], ["W", 0.8141, 0.4902, 0.0621], ["S", 0.4815, 0.1548, 0.9971], ["S", 0.4815, 0.1583, 0.1281], ["W", 0.9808, 0.8227, 0.0633], ["S", 0.6484, 0.4904, 0.9963], ["S", 0.6453, 0.4885, 0.1264], ["W", 0.9807, 0.3222, 0.0634], ["S", 0.648, 0.9893, 0.998], ["S", 0.6473, 0.9897, 0.1285], ["Zr", 0.6726, 0.4089, 0.6571], ["Zr", 0.3486, 0.4593, 0.3124], ["O", 0.9098, 0.438, 0.2933], ["N", 0.9262, 0.9935, 0.3621], ["O", 0.3244, 0.7998, 0.3733], ["O", 0.5899, 0.1862, 0.2635], ["O", 0.0432, 0.7602, 0.77], ["O", 0.2943, 0.0192, 0.7941], ["O", 0.2016, 0.512, 0.5099], ["Zr", 0.5203, 0.4548, 0.5377], ["O", 0.2176, 0.5634, 0.7615], ["O", 0.521, 0.5958, 0.8126], ["N", 0.7126, 0.0533, 0.5618], ["Zr", 0.3888, 0.6692, 0.8154], ["O", 0.6389, 0.9564, 0.359], ["Zr", 0.2721, 0.7517, 0.2924], ["O", 0.9307, 0.3191, 0.593], ["O", 0.5783, 0.6919, 0.5315], ["O", 0.5691, 0.3162, 0.4999], ["Zr", 0.8502, 0.5579, 0.332], ["Zr", 0.5889, 0.072, 0.655], ["O", 0.3125, 0.2872, 0.4769], ["Zr", 0.1726, 0.1631, 0.5377], ["O", 0.836, 0.1677, 0.2255], ["O", 0.4374, 0.0064, 0.5895], ["O", 0.7321, 0.8281, 0.4344], ["O", 0.1088, 0.5275, 0.6608], ["O", 0.3868, 0.2731, 0.849], ["O", 0.4186, 0.8396, 0.8552], ["O", 0.0745, 0.7329, 0.2918], ["Zr", 0.2622, 0.8657, 0.5476], ["O", 0.6509, 0.1484, 0.8018], ["O", 0.8723, 0.5717, 0.6695], ["O", 0.8094, 0.0796, 0.6607], ["Zr", 0.8865, 0.7121, 0.5999], ["O", 0.0681, 0.5665, 0.3933], ["O", 0.0874, 0.2541, 0.6901], ["O", 0.7017, 0.2567, 0.7028], ["O", 0.1199, 0.2684, 0.3173], ["O", 0.2414, 0.4492, 0.3936], ["O", 0.0039, 0.1272, 0.5897], ["O", 0.1646, 0.0071, 0.4062], ["Zr", 0.8165, 0.085, 0.4031], ["O", 0.8367, 0.7369, 0.31], ["O", 0.2921, 0.0003, 0.3154], ["Zr", 0.1876, 0.1369, 0.8231], ["Si", 0.8692, 0.1553, 0.5986], ["N", 0.3716, 0.3043, 0.3631], ["O", 0.5044, 0.3791, 0.7], ["Zr", 0.252, 0.6155, 0.4374], ["O", 0.3482, 0.332, 0.584], ["O", 0.5014, 0.1589, 0.3857], ["O", 0.0387, 0.6764, 0.5622], ["O", 0.7243, 0.1863, 0.4604], ["Zr", 0.7073, 0.8054, 0.3326], ["Zr", 0.6501, 0.8529, 0.589], ["O", 0.0245, 0.86, 0.6578], ["Zr", 0.5614, 0.365, 0.4114], ["O", 0.2146, 0.1132, 0.6578], ["Zr", 0.9656, 0.6362, 0.4663], ["Zr", 0.6425, 0.0405, 0.2782], ["Zr", 0.3302, 0.6911, 0.6749], ["O", 0.3891, 0.3374, 0.2519], ["O", 0.6808, 0.4041, 0.7843], ["O", 0.1896, 0.7643, 0.4702], ["O", 0.6282, 0.2489, 0.6042], ["Zr", 0.4456, 0.2103, 0.3019], ["O", 0.8475, 0.183, 0.3293], ["Zr", 0.4959, 0.41, 0.7914], ["O", 0.7501, 0.9251, 0.2644], ["O", 0.4157, 0.998, 0.4848], ["Zr", 0.1894, 0.2396, 0.4081], ["Zr", 0.2016, 0.9504, 0.7153], ["Zr", 0.9935, 0.0318, 0.6711], ["O", 0.1612, 0.98, 0.5371], ["Si", 0.7439, 0.3004, 0.7698], ["Zr", 0.062, 0.8975, 0.3224], ["O", 0.0659, 0.0258, 0.7504], ["O", 0.204, 0.7737, 0.6973], ["N", 0.2286, 0.5506, 0.2893], ["O", 0.6355, 0.4181, 0.3314], ["O", 0.9561, 0.304, 0.4178], ["O", 0.779, 0.5407, 0.2379], ["O", 0.8893, 0.7527, 0.5073], ["O", 0.3698, 0.5372, 0.6608], ["Zr", 0.9547, 0.0997, 0.2779], ["Zr", 0.9598, 0.913, 0.4469], ["O", 0.9269, 0.4463, 0.5033], ["Zr", 0.3333, 0.9714, 0.4053], ["O", 0.2928, 0.3339, 0.7591], ["O", 0.964, 0.7476, 0.3981], ["O", 0.572, 0.5453, 0.4522], ["Zr", 0.3051, 0.333, 0.6721], ["Si", 0.5871, 0.7004, 0.4625], ["O", 0.2431, 0.5034, 0.8764], ["O", 0.4621, 0.7216, 0.4425], ["O", 0.2858, 0.7158, 0.5897], ["Zr", 0.0214, 0.5877, 0.7246], ["O", 0.0885, 0.2541, 0.8328], ["O", 0.8157, 0.8521, 0.6181], ["Zr", 0.0868, 0.3478, 0.7626], ["N", 0.6816, 0.5375, 0.5916], ["O", 0.5257, 0.6292, 0.3305], ["O", 0.5314, 0.8546, 0.6486], ["O", 0.4488, 0.8076, 0.7512], ["O", 0.4574, 0.8781, 0.2567], ["Zr", 0.0859, 0.5162, 0.574], ["O", 0.0743, 0.9894, 0.8765], ["N", 0.0243, 0.1117, 0.4718], ["N", 0.7971, 0.456, 0.417], ["Zr", 0.0444, 0.4109, 0.3369], ["Zr", 0.4578, 0.9805, 0.7938], ["O", 0.0627, 0.008, 0.2574], ["Si", 0.8497, 0.3497, 0.4482], ["Zr", 0.585, 0.1442, 0.5282], ["O", 0.4317, 0.0266, 0.7072], ["N", 0.9231, 0.3918, 0.7686], ["H", 0.7781, 0.4561, 0.2257], ["H", 0.3833, 0.3407, 0.2113], ["H", 0.8586, 0.2644, 0.2307], ["H", 0.8542, 0.6163, 0.2168], ["H", 0.0858, 0.9485, 0.9102], ["H", 0.9942, 0.779, 0.799], ["H", 0.1822, 0.4001, 0.8662], ["H", 0.214, 0.5155, 0.9136]]}, "structure_after_r2scan": {"lattice_angstrom": [[10.97, 0.0, 0.0], [-5.485, 9.5, 0.0], [0.0, 0.0, 23.879]], "sites_fractional": [["W", 0.1377, 0.6481, 0.0623], ["S", 0.8038, 0.313, 0.9958], ["S", 0.8036, 0.3153, 0.127], ["W", 0.3052, 0.98, 0.062], ["S", 0.9717, 0.648, 0.9959], ["S", 0.97, 0.6472, 0.127], ["W", 0.1375, 0.1465, 0.0606], ["S", 0.8047, 0.8147, 0.9957], ["S", 0.8034, 0.8128, 0.1276], ["W", 0.3048, 0.4813, 0.0613], ["S", 0.97, 0.1465, 0.9955], ["S", 0.9734, 0.1463, 0.1268], ["W", 0.4708, 0.8137, 0.0622], ["S", 0.1359, 0.4809, 0.9974], ["S", 0.1375, 0.4799, 0.1276], ["W", 0.4706, 0.3132, 0.0599], ["S", 0.1391, 0.9792, 0.9969], ["S", 0.1381, 0.9808, 0.1272], ["W", 0.6373, 0.6474, 0.0609], ["S", 0.3035, 0.3143, 0.9947], ["S", 0.3042, 0.3134, 0.1254], ["W", 0.8043, 0.9803, 0.0619], ["S", 0.4707, 0.6484, 0.9955], ["S", 0.4713, 0.6466, 0.1275], ["W", 0.6373, 0.1471, 0.0618], ["S", 0.3044, 0.8133, 0.9963], ["S", 0.3043, 0.8137, 0.1283], ["W", 0.8035, 0.4805, 0.0608], ["S", 0.4709, 0.1454, 0.9953], ["S", 0.4707, 0.1484, 0.1272], ["W", 0.9705, 0.8138, 0.0618], ["S", 0.6376, 0.481, 0.9946], ["S", 0.6351, 0.4792, 0.1258], ["W", 0.9698, 0.3125, 0.062], ["S", 0.6373, 0.9802, 0.9963], ["S", 0.6376, 0.9807, 0.1278], ["Zr", 0.6727, 0.4103, 0.6574], ["Zr", 0.3599, 0.469, 0.3127], ["O", 0.9165, 0.441, 0.2933], ["N", 0.9384, 0.0002, 0.3618], ["O", 0.3319, 0.8062, 0.3752], ["O", 0.6006, 0.1931, 0.2644], ["O", 0.0415, 0.7629, 0.768], ["O", 0.2925, 0.0212, 0.794], ["O", 0.2092, 0.5159, 0.5107], ["Zr", 0.5165, 0.4553, 0.5367], ["O", 0.2171, 0.5657, 0.7618], ["O", 0.5167, 0.5955, 0.8132], ["N", 0.7109, 0.0516, 0.5637], ["Zr", 0.3869, 0.6717, 0.8165], ["O", 0.6507, 0.9626, 0.3612], ["Zr", 0.2805, 0.7603, 0.2942], ["O", 0.9377, 0.3195, 0.5919], ["O", 0.5821, 0.6926, 0.5314], ["O", 0.569, 0.3174, 0.5001], ["Zr", 0.862, 0.5636, 0.3329], ["Zr", 0.5895, 0.0741, 0.6555], ["O", 0.3125, 0.2919, 0.4769], ["Zr", 0.1696, 0.167, 0.5359], ["O", 0.8422, 0.1731, 0.2261], ["O", 0.4355, 0.012, 0.5908], ["O", 0.742, 0.8305, 0.4353], ["O", 0.1095, 0.5295, 0.6609], ["O", 0.383, 0.2725, 0.85], ["O", 0.4133, 0.8406, 0.8565], ["O", 0.0813, 0.7373, 0.2935], ["Zr", 0.2612, 0.8691, 0.5491], ["O", 0.6522, 0.1481, 0.8025], ["O", 0.8706, 0.5742, 0.6697], ["O", 0.8119, 0.0848, 0.6621], ["Zr", 0.8841, 0.7125, 0.5995], ["O", 0.0753, 0.5728, 0.3926], ["O", 0.0902, 0.2549, 0.6889], ["O", 0.6999, 0.2583, 0.7038], ["O", 0.131, 0.2769, 0.3164], ["O", 0.2488, 0.454, 0.3936], ["O", 1.0, 0.1207, 0.5896], ["O", 0.1744, 0.0177, 0.4064], ["Zr", 0.8304, 0.0921, 0.4052], ["O", 0.8463, 0.7413, 0.3121], ["O", 0.3001, 0.0053, 0.3163], ["Zr", 0.1857, 0.138, 0.8224], ["Si", 0.8696, 0.1551, 0.599], ["N", 0.3815, 0.3114, 0.3632], ["O", 0.5058, 0.3833, 0.701], ["Zr", 0.2595, 0.6202, 0.4376], ["O", 0.3439, 0.3321, 0.5839], ["O", 0.5087, 0.1636, 0.386], ["O", 0.0407, 0.679, 0.5633], ["O", 0.7316, 0.1921, 0.4624], ["Zr", 0.7179, 0.8115, 0.3344], ["Zr", 0.6466, 0.8505, 0.5899], ["O", 0.0294, 0.865, 0.6543], ["Zr", 0.5712, 0.371, 0.4111], ["O", 0.2183, 0.1137, 0.6586], ["Zr", 0.9711, 0.6402, 0.4676], ["Zr", 0.6526, 0.0469, 0.2807], ["Zr", 0.3319, 0.6935, 0.6758], ["O", 0.4004, 0.3453, 0.252], ["O", 0.6779, 0.402, 0.7867], ["O", 0.1941, 0.7631, 0.4725], ["O", 0.6332, 0.2507, 0.6044], ["Zr", 0.455, 0.2164, 0.302], ["O", 0.8583, 0.1889, 0.3304], ["Zr", 0.4947, 0.4106, 0.7927], ["O", 0.7574, 0.9295, 0.2657], ["O", 0.4165, 0.0001, 0.4865], ["Zr", 0.1971, 0.2422, 0.4057], ["Zr", 0.2034, 0.9529, 0.7142], ["Zr", 0.9911, 0.0304, 0.6715], ["O", 0.1521, 0.9798, 0.5287], ["Si", 0.7435, 0.3012, 0.7707], ["Zr", 0.0688, 0.9043, 0.3234], ["O", 0.0634, 0.0242, 0.7495], ["O", 0.2048, 0.7756, 0.6965], ["N", 0.2382, 0.5588, 0.2905], ["O", 0.645, 0.4211, 0.3318], ["O", 0.9634, 0.3116, 0.4181], ["O", 0.7815, 0.5422, 0.2392], ["O", 0.8886, 0.7517, 0.5086], ["O", 0.3687, 0.5382, 0.661], ["Zr", 0.9626, 0.1052, 0.279], ["Zr", 0.9724, 0.9184, 0.4507], ["O", 0.9341, 0.4512, 0.5043], ["Zr", 0.3406, 0.9781, 0.4061], ["O", 0.2916, 0.3295, 0.7593], ["O", 0.9764, 0.7577, 0.4009], ["O", 0.5764, 0.5475, 0.4518], ["Zr", 0.3073, 0.3333, 0.6717], ["Si", 0.5948, 0.7037, 0.4623], ["O", 0.2411, 0.5012, 0.8764], ["O", 0.4694, 0.7258, 0.443], ["O", 0.2894, 0.721, 0.5898], ["Zr", 0.0214, 0.5897, 0.7237], ["O", 0.0828, 0.252, 0.8304], ["O", 0.8078, 0.8474, 0.6222], ["Zr", 0.0867, 0.3495, 0.761], ["N", 0.679, 0.5343, 0.591], ["O", 0.536, 0.6361, 0.3336], ["O", 0.5318, 0.8575, 0.6503], ["O", 0.4489, 0.8099, 0.7527], ["O", 0.4659, 0.8879, 0.2588], ["Zr", 0.0908, 0.5189, 0.5736], ["O", 0.0682, 0.9906, 0.8759], ["N", 0.0222, 0.1179, 0.4703], ["N", 0.8051, 0.462, 0.4182], ["Zr", 0.0527, 0.4165, 0.337], ["Zr", 0.4568, 0.9836, 0.7951], ["O", 0.0701, 0.0135, 0.2576], ["Si", 0.8564, 0.3543, 0.4493], ["Zr", 0.5874, 0.1473, 0.5284], ["O", 0.4321, 0.0268, 0.7085], ["N", 0.9231, 0.3941, 0.7681], ["H", 0.764, 0.448, 0.2313], ["H", 0.3794, 0.338, 0.2123], ["H", 0.8623, 0.2688, 0.2332], ["H", 0.8652, 0.6048, 0.218], ["H", 0.0799, 0.9339, 0.9035], ["H", 0.9893, 0.7824, 0.7955], ["H", 0.1805, 0.3991, 0.8656], ["H", 0.2008, 0.5142, 0.9107]]}, "definitions": "The barrier for holes is the channel's valence edge less the insulator's, and that for electrons is the insulator's conduction edge less the channel's. By our own rule, the glass's valence edge passes over one filled level for every 20 anions, which in oxides usually puts it 0.2 to 0.7 eV under the highest, and with nitrogen can put it further. Its conduction edge passes over up to as many empty levels that are spread over fewer than ten atoms.", "run_times": ["r²SCAN and HSE06 on the channel in our DFT code, 2 runs (3 to 12 atoms): 22 to 28 s each on 16 vCPUs (AMD EPYC, Intel Xeon).", "melt, quench and vibrations of the glass with PET-MAD, 6 runs (102 atoms): 2,022 to 2,582 s each on 4 vCPUs (AMD EPYC).", "r²SCAN relaxation of the glass in our DFT code, 6 runs (102 atoms): 144 to 319 s each on 16 vCPUs (AMD EPYC, Intel Xeon).", "levels of the glass in our DFT code, once with HSE06 and twice with dielectric-dependent PBE0, 6 runs (102 atoms): 202 to 369 s each on 16 vCPUs (AMD EPYC).", "melt and quench of the film with PET-MAD, 16 runs (125 atoms): 2,022 to 3,255 s each on 4 vCPUs (AMD EPYC).", "relaxation of the sheet on the film with PET-MAD and D3, 16 runs (161 atoms): 455 to 691 s each on 4 vCPUs (AMD EPYC).", "r²SCAN+rVV10 relaxation of the stack in our DFT code, 16 runs (161 atoms): 67 to 342 s each on 16 vCPUs (AMD EPYC, Intel Xeon)."]}